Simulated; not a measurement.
{"formula": "MgIr2", "space_group": "P6_3/mmc", "property": "phonon-limited electrical resistivity", "method": {"name": "Harmonic phonons and their coupling to the electrons by linear response in r²SCAN, without spin–orbit coupling, and then the Boltzmann equation, whose result our own script scales to the converged plasma energy", "program": "dft", "known_error": "In our tests it gave 0.35 to 1.6 times the measured resistivities of 37 compounds, and typically 0.85 times."}, "notes": ["The mesh of phonons stands for a supercell 15 Å wide. The electrons' smearing of 0.4 eV, with which the phonons were calculated, can hide a weak charge-density wave. For the sums over the Fermi surface, the phonons and their coupling were interpolated onto a much denser mesh.", "The resistivity that is given without an axis is the inverse of the conductivity's mean over directions, the mean free path is a mean too, and the plasma energy a root mean square.", "Spin–orbit coupling is left out, which may matter with Ir.", "In our tests on 20 superconductors, λ in r²SCAN was typically 1.5 times the value inferred from experiment."], "caution": "Some of these results are doubtful; see the notes after them.", "values": {"resistivity_300K_microohm_cm": 37, "resistivity_by_axis_300K_microohm_cm": {"a": 35, "c": 41}, "resistivity_rise_300K_percent_per_K": 0.35, "resistivity_77K_microohm_cm": 7.1, "resistivity_of_8nm_wire_along_best_of_three_axes_300K_microohm_cm": 46, "current_weighted_mean_free_path_300K_nm": 3.5, "drude_lifetime_300K_fs": 6.4, "electronic_thermal_conductivity_by_wiedemann_franz_300K_W_per_m_K": 20, "plasma_energy_eV": 4.6, "plasma_energy_by_axis_eV": {"a": 4.8, "c": 4.2}, "root_mean_square_fermi_speed_1e6_m_per_s": 0.41, "states_of_both_spins_at_fermi_level_per_eV_per_atom": 0.77, "electron_phonon_coupling_lambda": 0.65, "transport_electron_phonon_coupling": 0.71, "phonon_energy_below_which_half_of_the_transport_coupling_lies_meV": 13, "phonon_energy_below_which_half_of_the_resistivity_at_77K_lies_meV": 11}, "structure": {"cell": {"a": 5.166, "c": 8.39}, "sites": [["Mg", "4f", "1/3", "2/3", 0.0695], ["Ir", "2a", 0, 0, 0], ["Ir", "6h", 0.828, 0.656, 0.25]], "relaxed_in": "r²SCAN", "starting_structure": "a measured one from the Crystallography Open Database"}, "ground_state": {"method": "r²SCAN", "program": "dft", "energy_above_hull_meV_per_atom": 16, "magnetic_order": "none"}, "notes_on_the_results": {"notes": ["The density of states is averaged over much less than 0.1 eV, and a mean over that range differs from it.", "In μΩ cm, the resistivity is 1207 times the transport coupling, λ_tr, over the square of the plasma energy in eV, times 0.98 for how fully 300 K excites the phonons, and times 0.91 for the rest: the current favours the states that scatter least, and the bands change within kT of the Fermi level. The rise with temperature and the value at 77 K are by Ziman's formula, which at 77 K lay 10 to 80% above the full Boltzmann equation in our tests.", "The wire is a square one along a, the best of three directions at right angles, whose walls scatter every electron diffusely. Wires in other directions may differ: in our two tests on cubic metals, they gave up to 7% more in NiAl, and about twice as much in ReO₃.", "The mean free path isn't scaled to the converged plasma energy, and its convergence with the mesh for the Fermi surface wasn't checked. With an eighth of the points on the mesh for the Fermi surface, the resistivity comes out within 1%, and the wire's differs by under 1%. The density of states on the mesh for the Fermi surface is 7% above the converged one, so λ is probably about as much too high. The figure that is given for the states at the Fermi level is the converged one, and not the mesh's. There were 2 runs, in which the phonons' mesh, the k-points and the Fermi surface's mesh stood for supercells of the following widths. At 15, 31 and 93 Å, the Fermi surface wasn't well resolved, and λ was 0.65. The run at 15, 31 and 124 Å gave this result. The phonons' own mesh wasn't refined. At q = (0.5, 0, 0) and q = (0.5, 0, 0.5) in the reciprocal axes of the cell that is given, where a distortion would double the primitive cell, the phonons are merely interpolated, so an instability there could be missed."]}, "run_times": {"this_property": ["r²SCAN single point, 2 runs (12 atoms): 5 s (75 k-points) and 18 s (600 k-points) on 4 vCPUs (AMD EPYC).", "r²SCAN relaxation (12 atoms, 245 k-points, 3 steps): 7 s on 16 vCPUs (AMD EPYC).", "r²SCAN DFPT electron–phonon coupling with its ground state, Boltzmann resistivity and Eliashberg equations, 2 runs (12 atoms, 144 k-points, 18-point q-mesh): 10 min (3,888-point fine k- and q-mesh) and 12 min (9,216-point fine k- and q-mesh) on 60 vCPUs (Intel Xeon).", "Together these used 22 vCPU-hours."]}}